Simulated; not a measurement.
{"formula": "Ta4VSi3", "space_group": "I4/mcm", "property": "Bader charges", "method": {"name": "r²SCAN, with Bader's analysis of the density", "program": "our DFT code", "known_error": "In our tests on over 100 crystals, our DFT code's and VASP's mean charges of an element differed by 0.01 e in the median, and by about 0.3 e at most, in perchlorates, where our DFT code's match a calculation with all the electrons."}, "notes": ["Sites are numbered by element in the order of the structure's list, and are given only where an element's atoms differ by 0.05 e or more.", "A Bader charge is not an oxidation state: in a salt it's usually smaller, and in an alloy it also counts how the atoms share the space.", "Our own script averages the atoms' charges, and gives any maximum of the density on a bond between two like atoms of a non-metal or metalloid to those atoms.", "Electrons between the atoms, as in an electride, count as an atom's unless the density has a maximum there.", "The values leave out spin–orbit coupling."], "structure": {"cell": {"a": 9.902, "c": 4.938}, "sites": [["Ta", "16k", 0.0782, 0.22, 0], ["V", "4b", 0, 0.5, 0.25], ["Si", "4a", 0, 0, 0.25], ["Si", "8h", 0.1581, 0.6581, 0]], "relaxed_in": "r²SCAN", "starting_structure": "a calculated one, made by putting other elements into a structure from the Materials Project or the Crystallography Open Database and relaxing it with the learned potential PET-OMat"}, "values": {"mean_charges_e": {"Ta": 0.78, "V": 0.77, "Si": -1.29}, "charges_of_unlike_sites_e": {"Si1": -1.18, "Si2": -1.35}, "mean_basin_volumes_Å3": {"Ta": 14.9, "V": 10.8, "Si": 16.8}}, "ground_state": {"method": "r²SCAN", "program": "our DFT code", "energy_above_hull_meV_per_atom": 43, "magnetic_order": "none"}, "notes_on_the_results": {"notes": ["The remaining notes are on the crystal's structure and ground state.", "The crystal lies 43 meV per atom above another structure of this formula, one from our own calculations in space group I4/mcm too but with its atoms arranged differently."]}, "run_times": {"this_property": ["Our DFT code, r²SCAN single point with Bader charges (16 atoms, 360 k-points): 60 s on 4 vCPUs (AMD EPYC)."]}}